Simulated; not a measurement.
{"title": "PH₂* → PH* + H*, at the two atoms of one dimer (Si–PH₂ and Si–H) on Si(001)-2×1, with one C atom just under the site", "sort": "decomposition of an adsorbed fragment", "process": "epitaxy on Si from the vapour, or its doping, pretreatment or contamination", "equation": "PH₂* → PH* + H*", "surface": "Si(001)-2×1, with one C atom just under the site: rows of dimers, eight to a cell. It is clean but for the reacting site. The site is the two atoms of one dimer (Si and Si), of which the first bears PH₂ and the second H. In the equation, * marks a group on the surface.", "series": [{"series": "decomposition of an adsorbed fragment, as a guest atom changes (reaction: PH₂* → PH* + H*; crystal: Si; face: (001)-2×1; cover of the other sites: none; other atom's group: H; at the two atoms of one dimer (Si–PH₂ and Si–H))", "what_changes": "a guest atom", "here": "with one C atom just under the site"}, {"series": "decomposition of an adsorbed fragment, as the reaction changes (crystal: Si; face: (001)-2×1; cover of the other sites: none; site: the two atoms of one dimer; other atom's group: H; a guest atom: with one C atom just under the site)", "what_changes": "the reaction", "here": "PH₂* → PH* + H*, at the two atoms of one dimer (Si–PH₂ and Si–H)"}], "method": {"slab": "The slab has 7 atomic layers, and was built at the bulk's r²SCAN+rVV10 lattice constants. Its lowest two layers are held, as is the underside's ending of H. The top's reconstruction and cover were chosen, and weren't tested against others. For this record DFT relaxed all but the 64 held atoms of the slab's 148 (Si₁₁₁PCH₃₅), in a periodic cell of 15.37 by 15.37 Å at 90° (2.36 nm²) that is 25 Å high.", "dft": "Plane-wave PAW DFT in our DFT code, with a cutoff of 510 eV (around which the plane waves fade out), the single k-point (0.25, 0.25), Gaussian smearing of 0.02 eV and a dipole correction. Structures were converged on r²SCAN+rVV10's own forces, to 0.03 eV/Å unless a doubt says otherwise, by our optimiser, in which a learned potential only chooses the next point. Each energy is then a single point with a search for lower electronic states, magnetic ones included. The values in HSE06-D3(BJ), rev-vdW-DF2 and RPBE are such single points on r²SCAN+rVV10's structures, and not those methods' own minima or saddles. RPBE has no dispersion term, so can put a state that dispersion binds, as it does a large adsorbed molecule, far too high.", "search": "Paths were searched with the potential PET-MAD (PET-MAD-S 1.6, learned from r²SCAN without spin), with D3(BJ) added. From 16 choices of reacting atoms it relaxed 112 poses with the bonds half made, tried to climb from 16 of them to saddles, and drove the bonds from 10 other starts, and found 8 paths, repeats included. The choices were of these sorts: the group's H moves to a surface Si atom that is two bonds from its site, and its P atom bonds to a surface Si atom that is bonded to its site; the group's H moves to a surface Si atom that is two bonds from its site, and its P atom bonds to a surface Si atom that is two bonds from its site; the group's H moves to a surface Si atom that is two bonds from its site, and its P atom bonds to a surface Si atom that is three or more bonds from its site; the group's H moves to a surface Si atom that is three or more bonds from its site, and its P atom bonds to a surface Si atom that is bonded to its site; the group's H moves to a surface Si atom that is three or more bonds from its site, and its P atom bonds to a surface Si atom that is two bonds from its site; the group's H moves to a surface Si atom that is three or more bonds from its site, and its P atom bonds to a surface Si atom that is three or more bonds from its site. 3 of the lowest paths were then tried in DFT. The record gives one that runs downhill from the gas if there is one, and otherwise the lowest, preferring those without side reactions. Each saddle has a negative curvature in DFT, and was followed down on both sides. A lower path, or another reaction altogether, may exist.", "zero_point_terms": "They are harmonic, from the vibrations of 11 atoms at and around the reacting bonds, with all the others held. Each is for r²SCAN+rVV10's own states, and needn't suit a method whose value is between others.", "warnings": "The optimiser's points go through the program's interface for dynamics, which can warn of a trajectory's energy whenever the search jumps to an unrelated structure. A real change of electronic state at a given structure shows against its single point, and is then listed as a doubt."}, "known_errors": ["This sort of step missed our check against measurements. Against a barrier that we estimated from the measured lifetime of SiH₃ on Si(001) and an assumed prefactor, with zero-point terms added and the lowest of our mechanisms, r²SCAN+rVV10 was 0.34 eV too low (36% of its size). On the same structures the error was 0.34 eV (37%) in HSE06-D3(BJ), 0.53 eV (56%) in rev-vdW-DF2, 0.40 eV (43%) in RPBE.", "In 94 random steps of this kind, a second search with two to four times the tries found a path more than 0.1 eV lower, or one with no barrier, in 6, where barriers averaged 1.0 eV. Six slower ones hadn't ended, and neither search can find a mechanism that wasn't among its routes.", "On our structures, mostly of non-metals, VASP's single points repeated 133 of r²SCAN+rVV10's barriers to 0.008 eV on average (1% of their mean size), and 159 reaction energies to 0.012 eV (1%). A finer k-mesh moved such values by under 0.01 eV on average (under 1%), and by 0.17 eV at most.", "Energies are electronic ones, extrapolated to no smearing, with no zero-point, thermal or entropy terms and no spin–orbit coupling. They hold for this slab and coverage, and the slab's size wasn't varied for this case."], "doubts": ["Some of these results are doubtful; see the notes after them."], "reacting_bonds": {"site_and_mechanism": "the group's H moves to a surface Si atom that is three or more bonds from its site, and its P atom bonds to a surface Si atom that is two bonds from its site", "bonds_to_form": ["H148–Si8", "P146–Si7"], "bonds_to_break": ["P146–H148"]}, "outcome": "Two saddles were found on the path.", "values": [{"quantity": "barrier", "definition": "The energy of saddle 2 less that of intermediate 1. It's the path's largest rise from a minimum to a later saddle.", "eV": {"r²SCAN+rVV10": 0.81, "HSE06-D3(BJ)": 0.88, "rev-vdW-DF2": 0.78, "RPBE": 0.77}, "agreement": "The slab's 3 methods with dispersion span 0.10 eV, or 12% of r²SCAN+rVV10's value.", "zero_point_term_to_add_eV": {"r²SCAN+rVV10": -0.11}}, {"quantity": "reverse barrier", "definition": "The energy of saddle 2 less that of the path's end. It's the largest such rise on the way back from the path's end.", "eV": {"r²SCAN+rVV10": 2.07, "HSE06-D3(BJ)": 2.07, "rev-vdW-DF2": 1.94, "RPBE": 1.96}, "agreement": "The slab's 3 methods with dispersion span 0.13 eV, or 6% of r²SCAN+rVV10's value.", "zero_point_term_to_add_eV": {"r²SCAN+rVV10": -0.1}}, {"quantity": "reaction energy"}, {"quantity": "reaction energy to the lowest product found"}], "rate_constants": {"about": "log₁₀ of rates in s⁻¹ over one saddle at one site, by harmonic transition-state theory. Each takes its method's energies, and r²SCAN+rVV10's quantum vibrations of the atoms that the zero-point terms cover, with those under 50 cm⁻¹ raised to that. The spread is that of the methods with dispersion. It isn't the whole error, since tunnelling, other paths, anharmonic motion and the other atoms' entropy are left out. None is given where a barrier is too low for the theory, or from a molecule that the method binds by under 3kT. They haven't been checked against measurements, and aren't rates of growth or etching.", "tables": [{"of": "From intermediate 1 over saddle 2.", "rates": [{"celsius": 400, "log10_per_second": {"r²SCAN+rVV10": 7.5, "HSE06-D3(BJ)": 7.0, "rev-vdW-DF2": 7.7, "RPBE": 7.8}, "spread_in_decades": 0.7}, {"celsius": 600, "log10_per_second": {"r²SCAN+rVV10": 8.8, "HSE06-D3(BJ)": 8.4, "rev-vdW-DF2": 8.9, "RPBE": 9.0}, "spread_in_decades": 0.5}, {"celsius": 800, "log10_per_second": {"r²SCAN+rVV10": 9.6, "HSE06-D3(BJ)": 9.2, "rev-vdW-DF2": 9.7, "RPBE": 9.7}, "spread_in_decades": 0.5}, {"celsius": 1000, "log10_per_second": {"r²SCAN+rVV10": 10.1, "HSE06-D3(BJ)": 9.8, "rev-vdW-DF2": 10.2, "RPBE": 10.3}, "spread_in_decades": 0.4}]}, {"of": "Backwards from the path's end over saddle 2.", "rates": [{"celsius": 400, "log10_per_second": {"r²SCAN+rVV10": -1.6, "HSE06-D3(BJ)": -1.6, "rev-vdW-DF2": -0.6, "RPBE": -0.8}, "spread_in_decades": 1.0}, {"celsius": 600, "log10_per_second": {"r²SCAN+rVV10": 1.9, "HSE06-D3(BJ)": 1.8, "rev-vdW-DF2": 2.6, "RPBE": 2.5}, "spread_in_decades": 0.8}, {"celsius": 800, "log10_per_second": {"r²SCAN+rVV10": 4.0, "HSE06-D3(BJ)": 4.0, "rev-vdW-DF2": 4.7, "RPBE": 4.5}, "spread_in_decades": 0.7}, {"celsius": 1000, "log10_per_second": {"r²SCAN+rVV10": 5.5, "HSE06-D3(BJ)": 5.5, "rev-vdW-DF2": 6.1, "RPBE": 6.0}, "spread_in_decades": 0.6}]}]}, "notes": ["HSE06-D3(BJ)'s values are less sure, since the program warned of the surface before the step, saddle 1, intermediate 1, saddle 2 and the path's end (dispersion reference change)."], "states": {"about": "All of these are r²SCAN+rVV10's, unless a key names another method. An atom's number is its place in the cell, and a bonded neighbour is any atom within about 1.3 times the sum of the covalent radii, which at a saddle can be a mere contact. Energies count from the surface before the step, with any arriving gas far away. An imaginary wavenumber is from DFT's curvature along a direction that the optimiser's model gave, so its size is a lower limit. Stiff vibrations are the harmonic ones above 1300 cm⁻¹, of the atoms around the reacting bonds alone. Bader's charges are left out where their basins were doubtful, and on a slab with covalent bonds between like atoms, where their signs can mislead. Löwdin's are on another scale, and are too positive by the electrons that their orbitals miss, as their mean shows. A slab's gap and edges are those of the whole thin slab at its k-points, surface states and underside included, so they aren't the material's own. Those points omit Γ, so they can overstate even the slab's gap, and serve only to compare states. The dipole is the whole cell's, and is positive where its positive end is on top.", "in_order": [{"state": "the surface before the step", "is": "a minimum", "energy_eV": 0.0, "lengths_Å": {"H148–Si8": 5.82, "P146–Si7": 3.8, "P146–H148": 1.43}, "stiff_vibrations_per_cm": [2312, 2384], "bonded_neighbours_Å": {"Si7": "C23 1.93, Si8 2.31, Si19 2.37", "Si8": "Si7 2.31, Si24 2.35, Si20 2.40", "P146": "H147 1.42, H148 1.43, Si11 2.27", "H148": "P146 1.43"}, "loewdin_charges_e": {"Si7": 0.49, "Si8": -0.12, "P146": -0.02, "H148": 0.03, "mean of all atoms": 0.04}, "gap_eV": {"r²SCAN+rVV10": 0.55, "HSE06-D3(BJ)": 0.9}, "band_edges_from_the_vacuum_eV": {"r²SCAN+rVV10": {"highest_filled": -5.22, "lowest_empty": -4.66}, "HSE06-D3(BJ)": {"highest_filled": -5.37, "lowest_empty": -4.46}}, "dipole_e_Å": -0.27}, {"state": "the path's start", "is": "a minimum", "energy_eV": 0.0, "lengths_Å": {"H148–Si8": 5.52, "P146–Si7": 3.81, "P146–H148": 1.42}}, {"state": "saddle 1", "is": "a saddle", "energy_eV": 0.06, "lengths_Å": {"H148–Si8": 4.93, "P146–Si7": 3.12, "P146–H148": 1.42}, "angles_deg": {"P146–H148–Si8": 52, "H148–P146–Si7": 146}, "imaginary_wavenumber_per_cm": 103, "stiff_vibrations_per_cm": [2339, 2401], "bonded_neighbours_Å": {"Si7": "C23 1.94, Si8 2.35, Si19 2.39", "Si8": "Si7 2.35, Si24 2.35, Si20 2.40", "P146": "H148 1.42, H147 1.42, Si11 2.27", "H148": "P146 1.42"}, "loewdin_charges_e": {"Si7": 0.49, "Si8": -0.15, "P146": 0.04, "H148": 0.07, "mean of all atoms": 0.04}, "gap_eV": {"r²SCAN+rVV10": 0.51, "HSE06-D3(BJ)": 0.86}, "dipole_e_Å": -0.15}, {"state": "intermediate 1", "is": "a minimum", "energy_eV": -0.23, "lengths_Å": {"H148–Si8": 4.09, "P146–Si7": 2.35, "P146–H148": 1.41}, "stiff_vibrations_per_cm": [2385, 2428], "bonded_neighbours_Å": {"Si7": "C23 1.98, P146 2.35, Si8 2.42, Si19 2.43", "Si8": "Si24 2.35, Si20 2.40, Si7 2.42", "P146": "H148 1.41, H147 1.42, Si11 2.33, Si7 2.35", "H148": "P146 1.41"}, "loewdin_charges_e": {"Si7": 0.39, "Si8": -0.2, "P146": 0.27, "H148": 0.08, "mean of all atoms": 0.04}, "gap_eV": {"r²SCAN+rVV10": 0.42, "HSE06-D3(BJ)": 0.75}, "dipole_e_Å": 0.04}, {"state": "saddle 2", "is": "a saddle", "energy_eV": 0.58, "lengths_Å": {"H148–Si8": 2.01, "P146–Si7": 2.29, "P146–H148": 1.65}, "angles_deg": {"P146–H148–Si8": 120, "H148–P146–Si7": 81}, "imaginary_wavenumber_per_cm": 1010, "stiff_vibrations_per_cm": [2335], "bonded_neighbours_Å": {"Si7": "C23 1.95, P146 2.29, Si19 2.40, Si8 2.41", "Si8": "Si24 2.36, Si20 2.40, Si7 2.41", "P146": "H147 1.42, H148 1.65, Si7 2.29, Si11 2.36", "H148": "P146 1.65"}, "loewdin_charges_e": {"Si7": 0.38, "Si8": -0.12, "P146": 0.1, "H148": 0.04, "mean of all atoms": 0.04}, "gap_eV": {"r²SCAN+rVV10": 0.53, "HSE06-D3(BJ)": 0.87}, "dipole_e_Å": -0.04}, {"state": "the path's end", "is": "a minimum", "energy_eV": -1.49, "lengths_Å": {"H148–Si8": 1.49, "P146–Si7": 2.33, "P146–H148": 3.83}, "stiff_vibrations_per_cm": [2160, 2296], "bonded_neighbours_Å": {"Si7": "C23 1.95, P146 2.33, Si8 2.44, Si19 2.46", "Si8": "H148 1.49, Si24 2.32, Si20 2.38, Si7 2.44", "P146": "H147 1.43, Si7 2.33, Si11 2.34", "H148": "Si8 1.49"}, "loewdin_charges_e": {"Si7": 0.41, "Si8": 0.14, "P146": -0.08, "H148": -0.04, "mean of all atoms": 0.04}, "gap_eV": {"r²SCAN+rVV10": 0.61, "HSE06-D3(BJ)": 0.99}, "dipole_e_Å": -0.26}]}, "structures": {"about": "Positions in Å of the reacting groups and the atoms that hold them, with the vacuum along +z. The slab is periodic in its plane, so two bonded atoms may be printed a cell apart. The minima and saddles are r²SCAN+rVV10's.", "the path's start": "Si7 8.62 4.14 14.18; Si8 10.74 3.95 15.08; Si11 8.27 7.33 14.63; Si19 7.71 2.00 13.73; Si20 11.34 1.98 13.85; C23 7.92 5.78 13.46; Si24 11.40 5.73 13.70; P146 7.36 6.77 16.62; H147 6.04 7.19 16.28; H148 7.68 7.99 17.27", "saddle 1": "Si7 8.58 4.20 14.31; Si8 10.76 3.97 15.14; Si11 8.29 7.31 14.58; Si19 7.71 2.04 13.76; Si20 11.33 2.02 13.85; C23 7.94 5.78 13.40; Si24 11.39 5.71 13.68; P146 7.45 6.23 16.40; H147 6.08 6.59 16.28; H148 7.74 7.05 17.52", "saddle 2": "Si7 8.34 4.28 14.47; Si8 10.66 3.96 15.08; Si11 8.32 7.24 14.57; Si19 7.70 2.07 13.78; Si20 11.36 2.01 13.87; C23 7.92 5.79 13.31; Si24 11.39 5.70 13.66; P146 8.27 5.64 16.31; H147 7.20 5.58 17.25; H148 9.73 4.92 16.58", "the path's end": "Si7 8.29 4.38 14.63; Si8 10.67 3.96 14.89; Si11 8.25 7.20 14.62; Si19 7.71 2.14 13.82; Si20 11.34 1.94 13.84; C23 7.94 5.78 13.31; Si24 11.41 5.76 13.62; P146 7.60 5.78 16.36; H147 6.25 5.77 15.88; H148 11.02 4.06 16.34"}, "notes_on_the_results": {"doubts": ["The program warned of the lowest product in HSE06-D3(BJ) (dispersion reference change)."]}, "run_times": ["relaxations with the learned potential PET-MAD and D3(BJ) (148 atoms): 85 s on 8 vCPUs (AMD EPYC).", "r²SCAN+rVV10 relaxation in our DFT code, with the learned potential PET-MAD choosing the steps, 13 runs (148 atoms): 58 to 439 s each on 16 vCPUs (AMD EPYC, Intel Xeon).", "r²SCAN+rVV10 single point in our DFT code, with a search for lower electronic states, 18 runs (148 atoms): 128 to 1,601 s each on 16 vCPUs (AMD EPYC, Intel Xeon).", "search for the step's paths with the learned potential PET-MAD and D3(BJ) (148 atoms): 2,473 s on 16 vCPUs (AMD EPYC).", "r²SCAN+rVV10 search for saddles and their ends in our DFT code, with the learned potential PET-MAD choosing the steps (148 atoms): 1,774 s on 16 vCPUs (AMD EPYC).", "rev-vdW-DF2 single point in our DFT code, with a search for lower electronic states, 2 runs (148 atoms): 64 to 126 s each on 16 vCPUs (AMD EPYC, Intel Xeon).", "RPBE single point in our DFT code, with a search for lower electronic states, 2 runs (148 atoms): 80 to 89 s each on 16 vCPUs (AMD EPYC).", "HSE06-D3(BJ) single point in our DFT code, with a search for lower electronic states (148 atoms): 22 s on one H200.", "rev-vdW-DF2 single points on 4 structures in our DFT code, with a search for lower electronic states (148 atoms): 301 s on 16 vCPUs (AMD EPYC).", "RPBE single points on 4 structures in our DFT code, with a search for lower electronic states (148 atoms): 314 s on 16 vCPUs (AMD EPYC).", "HSE06-D3(BJ) single points on 4 structures in our DFT code, with a search for lower electronic states (148 atoms): 98 s on one H200.", "r²SCAN+rVV10 force constants by finite differences in our DFT code, 5 runs (148 atoms): 656 to 892 s each on 16 vCPUs (AMD EPYC).", "search for the lowest product with the learned potential PET-MAD and D3(BJ) (148 atoms): 654 s on 16 vCPUs (AMD EPYC).", "HSE06-D3(BJ) single point in our DFT code, with a search for lower electronic states (148 atoms): 618 s on 16 vCPUs (AMD EPYC)."]}